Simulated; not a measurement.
{"formula": "Cu2TiV3(PO4)6", "space_group": "P1", "property": "plasma frequency and Fermi velocity", "method": {"name": "r²SCAN+U (U = 1.4 eV on Ti and 1 eV on V)", "program": "The DFT code and BoltzTraP2 26.3.1", "known_error": "In our tests on 28 metals, its plasma frequencies missed the measured ones by 13% in the median and were mostly too high, most of all in the magnets Fe and FeSn, at 1.7 and 2.6 times the measured."}, "notes": ["BoltzTraP2 interpolated the bands from 666 irreducible k-points. The sums over the Fermi surface are at 300 K, without spin–orbit coupling. The plasma frequency is Drude's, unscreened. All electrons are taken to have one mean free path λ, which isn't calculated. Correlations that make electrons heavier are left out.", "These figures depend on the U, and this method can leave a real Mott insulator metallic.", "These are the figures of the magnetic order that is given, and can change much with that order.", "The remaining notes are on the crystal's structure and ground state.", "r²SCAN binds monovalent Cu in oxides too weakly against divalent Cu and the metal, by about 0.1 eV for each Cu atom in our test against measurement. So it makes Cu₂O unstable against CuO and Cu, though the real one is stable.", "r²SCAN+U can choose the wrong magnetic order, or give one to a crystal that really has none.", "With a U, an order of the d orbitals can distort a crystal far more than it really does."], "caution": "Some of these results are doubtful; see the notes after them.", "structure": {"cell": {"a": 8.405, "b": 8.423, "c": 8.529, "alpha": 119.35, "beta": 90.63, "gamma": 119.42}, "sites": [["Cu", "1a", 0, 0, 0], ["Cu", "1a", 0.4938, 0.9923, 0.4972], ["Ti", "1a", 0.3605, 0.2882, 0.6526], ["V", "1a", 0.1416, 0.7189, 0.8659], ["V", "1a", 0.6438, 0.7188, 0.3664], ["V", "1a", 0.8584, 0.2843, 0.1514], ["P", "1a", 0.0461, 0.7895, 0.544], ["P", "1a", 0.2475, 0.4946, 0.047], ["P", "1a", 0.4602, 0.2092, 0.2568], ["P", "1a", 0.5433, 0.7956, 0.7583], ["P", "1a", 0.7551, 0.5101, 0.9728], ["P", "1a", 0.9539, 0.2137, 0.4713], ["O", "1a", 0.006, 0.5681, 0.3841], ["O", "1a", 0.0643, 0.8215, 0.7381], ["O", "1a", 0.0814, 0.3125, 0.0619], ["O", "1a", 0.1189, 0.194, 0.5134], ["O", "1a", 0.1883, 0.6184, 0.0089], ["O", "1a", 0.244, 0.97, 0.5593], ["O", "1a", 0.2651, 0.0303, 0.0929], ["O", "1a", 0.3068, 0.3724, 0.884], ["O", "1a", 0.3823, 0.8167, 0.8192], ["O", "1a", 0.411, 0.6661, 0.2393], ["O", "1a", 0.4477, 0.1788, 0.4221], ["O", "1a", 0.4998, 0.5697, 0.6964], ["O", "1a", 0.5023, 0.4322, 0.3207], ["O", "1a", 0.5602, 0.8246, 0.5933], ["O", "1a", 0.5898, 0.3345, 0.7803], ["O", "1a", 0.6219, 0.1854, 0.1936], ["O", "1a", 0.6938, 0.6304, 0.131], ["O", "1a", 0.7382, 0.9717, 0.9238], ["O", "1a", 0.7573, 0.0284, 0.4509], ["O", "1a", 0.8173, 0.3858, 0.0105], ["O", "1a", 0.8872, 0.8162, 0.5064], ["O", "1a", 0.9195, 0.6887, 0.9538], ["O", "1a", 0.9397, 0.1856, 0.2784], ["O", "1a", 0.9918, 0.4319, 0.6311]], "relaxed_in": "r²SCAN+U (U = 1.4 eV on Ti and 1 eV on V)", "starting_structure": "a calculated one from the Materials Project"}, "values": {"plasma_frequency_eV": 0.24, "rms_fermi_velocity_1e5_m_per_s": 0.47, "resistivity_times_mean_free_path_1e-16_ohm_m2": 444, "lowest_plasma_frequency_eV": 0.12, "highest_plasma_frequency_eV": 0.36, "resistivity_times_mean_free_path_along_best_axis_1e-16_ohm_m2": 239, "resistivity_times_mean_free_path_along_worst_axis_1e-16_ohm_m2": null, "spin_polarisation_of_current_percent": 100}, "ground_state": {"method": "r²SCAN+U", "program": "dft", "energy_above_hull_meV_per_atom": 26, "magnetic_order": "ferrimagnetic"}, "notes_on_the_results": {"notes": ["The plasma frequency is 0.36 eV at 8° from [1−10], 0.18 at 5° from [110] and 0.12 at 6° from the normal to the ab plane, with a root mean square of 0.24.", "The resistivity times λ is 239 × 10⁻¹⁶ Ω m² at 5° from [1−10], 560 at 5° from [110] and 1300 at 6° from the normal to the ab plane, with a harmonic mean of 444. A product of over 999 isn't given as a value, since it is only rough, and the k-mesh's noise can make it far too low.", "The mean plasma frequency is 0.24 eV for the majority spin and 0.00 eV for the minority spin, which add in squares. In these sums the two spins have 0.12 and 0.00 states per eV and atom. With one relaxation time, the current's spin polarisation is 100%, in favour of the majority spin.", "A plasma frequency under 0.2 eV may be mostly the k-mesh's noise.", "In this method it has few carriers, whose number rests on a slight overlap of the bands, so these figures are only rough.", "The remaining notes are on the crystal's structure and ground state.", "The crystal's relaxation began in space group R3 with 36 atoms in the primitive cell, and didn't keep that symmetry.", "The crystal comes out as a metal with its U, which suits insulators: a U favours moments, and an order of charges or orbitals that would open a gap can be missed."]}, "run_times": {"this_property": ["r²SCAN+U single point with band energies, 6 runs (36 atoms, 6×6×6 k-mesh, spin-polarised): from 4.5 min (bands at 112 k-points) to 9.2 min (bands at 320 k-points) on 16 vCPUs (AMD EPYC), summing to 43 min.", "BoltzTraP2, band interpolation and Boltzmann transport, 3 runs (36 atoms, 7 bands): from 3 s (112 irreducible k-points) to 4 s (666 irreducible k-points) on 4 vCPUs (AMD EPYC), summing to 10 s.", "Together these used 12 vCPU-hours."]}}